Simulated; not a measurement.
{"formula": "SrCa7Mn5Ti3O23", "space_group": "P1", "property": "Bader charges", "method": {"name": "r²SCAN+U (U = 1.7 eV on Mn and 1.4 eV on Ti), with Bader's analysis of the density", "program": "our DFT code", "known_error": "In our tests on over 100 crystals, our DFT code's and VASP's mean charges of an element differed by 0.01 e in the median, and by about 0.3 e at most, in perchlorates, where our DFT code's match a calculation with all the electrons."}, "notes": ["Sites are numbered by element in the order of the structure's list, and are given only where an element's atoms differ by 0.05 e or more.", "A Bader charge is not an oxidation state: in a salt it's usually smaller, and in an alloy it also counts how the atoms share the space.", "Our own script averages the atoms' charges, and gives any maximum of the density on a bond between two like atoms of a non-metal or metalloid to those atoms.", "Electrons between the atoms, as in an electride, count as an atom's unless the density has a maximum there.", "The remaining notes are on the crystal's structure and ground state.", "r²SCAN+U can choose the wrong magnetic order, or give one to a crystal that really has none."], "caution": "The crystal's structure or ground state is in some doubt; see the notes after the results.", "structure": {"cell": {"a": 7.578, "b": 7.592, "c": 7.61, "alpha": 89.83, "beta": 89.72, "gamma": 89.86}, "sites": [["Sr", "1a", -0.001, -0.0003, -0.0017], ["Ca", "1a", 0.4656, 0.5137, 0.9773], ["Ca", "1a", 0.4813, 0.5232, 0.4822], ["Ca", "1a", 0.5092, 0.0003, 0.0079], ["Ca", "1a", 0.5082, 0.9954, 0.5294], ["Ca", "1a", 0.9653, 0.5141, 0.9662], ["Ca", "1a", 0.966, 0.5082, 0.4939], ["Ca", "1a", 0.9903, 0.9865, 0.5162], ["Mn", "1a", 0.2347, 0.2592, 0.7488], ["Mn", "1a", 0.2392, 0.7535, 0.7424], ["Mn", "1a", 0.2397, 0.7556, 0.2515], ["Mn", "1a", 0.7329, 0.2579, 0.7485], ["Mn", "1a", 0.7342, 0.7541, 0.7491], ["Ti", "1a", 0.2299, 0.265, 0.231], ["Ti", "1a", 0.7363, 0.2563, 0.2547], ["Ti", "1a", 0.7391, 0.7532, 0.2468], ["O", "1a", 0.1918, 0.302, 0.0064], ["O", "1a", 0.2028, 0.0104, 0.7423], ["O", "1a", 0.2056, 0.719, 0.9987], ["O", "1a", 0.2099, 0.5049, 0.3067], ["O", "1a", 0.2748, 0.0077, 0.2212], ["O", "1a", 0.2814, 0.7886, 0.4953], ["O", "1a", 0.2798, 0.5036, 0.7111], ["O", "1a", 0.4818, 0.2967, 0.2363], ["O", "1a", 0.4824, 0.2159, 0.7787], ["O", "1a", 0.4863, 0.7902, 0.7843], ["O", "1a", 0.4864, 0.7136, 0.216], ["O", "1a", 0.6962, 0.2886, 0.5071], ["O", "1a", 0.6977, 0.0052, 0.2736], ["O", "1a", 0.7047, 0.506, 0.7849], ["O", "1a", 0.7061, 0.7306, 0.5036], ["O", "1a", 0.761, 0.2313, 0.0017], ["O", "1a", 0.7633, 0.7788, 0.9962], ["O", "1a", 0.7631, 0.0062, 0.7186], ["O", "1a", 0.7861, 0.5047, 0.2308], ["O", "1a", 0.985, 0.2935, 0.713], ["O", "1a", 0.9871, 0.7221, 0.7159], ["O", "1a", 0.9925, 0.791, 0.2814], ["O", "1a", 0.9946, 0.2182, 0.3108]], "relaxed_in": "r²SCAN+U (U = 1.7 eV on Mn and 1.4 eV on Ti)", "starting_structure": "a calculated one from the Alexandria database"}, "values": {"mean_charges_e": {"Sr": 1.61, "Ca": 1.6, "Mn": 1.92, "Ti": 2.34, "O": -1.28}, "charges_of_unlike_sites_e": {"Mn1": 1.72, "Mn2": 1.93, "Mn3": 1.99, "Mn4": 1.99, "Mn5": 1.96, "Ti1": 2.27, "Ti2": 2.38, "Ti3": 2.37, "O1": -1.25, "O2": -1.29, "O3": -1.27, "O4": -1.28, "O5": -1.3, "O6": -1.22, "O7": -1.27, "O8": -1.33, "O9": -1.27, "O10": -1.24, "O11": -1.28, "O12": -1.26, "O13": -1.33, "O14": -1.24, "O15": -1.3, "O16": -1.29, "O17": -1.28, "O18": -1.26, "O19": -1.32, "O20": -1.27, "O21": -1.27, "O22": -1.28, "O23": -1.34}, "mean_basin_volumes_Å3": {"Sr": 14.8, "Ca": 11.4, "Mn": 7.4, "Ti": 7.0, "O": 12.4}}, "ground_state": {"method": "r²SCAN+U", "program": "our DFT code", "energy_above_hull_meV_per_atom": 40, "magnetic_order": "ferromagnetic"}, "notes_on_the_results": {"notes": ["The remaining notes are on the crystal's structure and ground state.", "The ground state's Fermi level lies about 0.8 eV above a gap of about 0.4 eV, with 1 electron between them for every 39 atoms.", "The crystal comes out as a metal with its U, which suits insulators: a U favours moments, and an order of charges or orbitals that would open a gap can be missed."]}, "run_times": {"this_property": ["Our DFT code, r²SCAN+U single point with Bader charges (39 atoms, 200 k-points, spin-polarised): 13 min on 16 vCPUs (AMD EPYC)."]}}